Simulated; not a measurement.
{"formula": "C12H13N5O5", "space_group": "P2_1", "property": "effective masses", "method": {"name": "r²SCAN+rVV10 without spin–orbit coupling or phonons, as the bare bands' conductivity masses, averaged over each edge's carriers at 300 K", "program": "The DFT code and BoltzTraP2 26.3.1"}, "notes": ["A carrier's mass is the harmonic mean over directions.", "The distance to the next band is the least at one k-point, among the states within 0.1 eV of the edge.", "A density-of-states mass gives the effective density of states at 300 K, and can lie under the conductivity mass where a band isn't parabolic.", "Values are capped at 50 mₑ. A heavier mass is only rough, and the interpolation's noise can make it far too light.", "Coordinates of k are in the reciprocal axes of the conventional cell.", "The remaining notes are on the crystal's structure and ground state.", "In a crystal of molecules, the gap in r²SCAN+rVV10 was typically 35 to 45% narrower than by G₀W₀ in our tests."], "caution": "Some of these results are doubtful; see the notes after them.", "structure": {"cell": {"a": 6.862, "b": 14.864, "c": 6.926, "beta": 118.55}, "sites": [["C", "2a", 0.0128, 0, 0.3262], ["C", "2a", 0.008, 0.716, 0.5919], ["C", "2a", 0.0287, 0.7676, 0.3076], ["C", "2a", 0.044, 0.5254, 0.8909], ["C", "2a", 0.1101, 0.067, 0.0618], ["C", "2a", 0.1477, 0.8358, 0.1004], ["C", "2a", 0.1489, 0.4533, 0.6258], ["C", "2a", 0.2306, 0.0182, 0.4954], ["C", "2a", 0.2315, 0.7764, 0.4991], ["C", "2a", 0.3232, 0.0825, 0.2314], ["C", "2a", 0.3858, 0.0588, 0.4471], ["C", "2a", 0.4057, 0.8194, 0.4833], ["H", "2a", 0.0648, 0.1876, 0.3139], ["H", "2a", 0.0615, 0.0852, 0.8934], ["H", "2a", 0.1291, 0.8617, 0.9462], ["H", "2a", 0.1536, 0.9686, 0.6975], ["H", "2a", 0.2769, 0.2102, 0.7317], ["H", "2a", 0.2819, 0.3729, 0.3818], ["H", "2a", 0.3304, 0.4762, -0.0072], ["H", "2a", 0.3441, 0.3127, 0.201], ["H", "2a", 0.3836, 0.7066, 0.9555], ["H", "2a", 0.4441, 0.1134, 0.1936], ["H", "2a", 0.4182, 0.6212, 0.1019], ["H", "2a", 0.4713, 0.883, 0.2534], ["H", "2a", 0.4468, 0.5692, 0.4222], ["O", "2a", 0.0928, 0.4338, 0.4273], ["O", "2a", 0.2493, 0.5107, 0.0571], ["O", "2a", 0.2905, 0.996, 0.7041], ["O", "2a", 0.3376, 0.433, 0.7854], ["O", "2a", 0.4618, 0.6837, 0.1075], ["N", "2a", 0.0197, 0.2951, 0.896], ["N", "2a", 0.1108, 0.2282, 0.6292], ["N", "2a", 0.2156, 0.7435, 0.6763], ["N", "2a", 0.349, 0.8492, 0.2766], ["N", "2a", 0.392, 0.3336, 0.3565]], "relaxed_in": "r²SCAN+rVV10", "starting_structure": "a measured one from the Crystallography Open Database"}, "values": {"electron_mass_mₑ": 2.1, "electron_masses_by_direction_mₑ": {"at 2° from a": 0.95, "at 2° from the normal to the ab plane": 4.3, "along b": 6.1}, "electron_density_of_states_mass_mₑ": 2.8, "effective_density_of_conduction_states_at_300_K_per_cm3": 1.2e+20, "conduction_bottom_at": "zone-boundary point k = (0, 0, 0.5)", "distance_to_the_next_conduction_band_eV": 0.0, "hole_mass_mₑ": 11, "hole_masses_by_direction_mₑ": {"at 2° from c": 4.9, "along b": 17, "at 2° from the normal to the bc plane": "over 50"}, "hole_density_of_states_mass_mₑ": 9.6, "effective_density_of_valence_states_at_300_K_per_cm3": 7.4e+20, "valence_top_at": "zone-boundary point k = (0.5, 0, 0)", "distance_to_the_next_valence_band_eV": 0.0}, "ground_state": {"method": "r²SCAN+rVV10", "program": "dft", "energy_above_hull_meV_per_atom": 157, "magnetic_order": "none"}, "notes_on_the_results": {"notes": ["Holes, whose edge lies at the zone-boundary point k = (0.5, 0, 0): 4.92 mₑ at 2° from c, 17.2 along b and 75 at 2° from the normal to the bc plane, with a harmonic mean of 10.9. Their density-of-states mass, with all bands and valleys, is 9.58 mₑ. At the edge's own wavevector, the next band lies 0.04 eV lower. Among the states within 0.1 eV of the edge, that vertical distance falls to zero."], "on_the_method": {"known_error": "We have no test on crystals of molecules or on bands as narrow as its holes', whose masses depend strongly on the functional, and whose real carriers often hop as small polarons."}}, "run_times": {"this_property": ["r²SCAN+rVV10 single point with band energies, 5 runs (70 atoms, 16 k-points): from 43 s (bands at 40 k-points) to 3.4 min (bands at 320 k-points) on 16 vCPUs (Intel Xeon), summing to 11 min.", "BoltzTraP2, band interpolation and Boltzmann transport (70 atoms, 6 bands, 301 irreducible k-points): 4 s on 4 vCPUs (AMD EPYC).", "Together these used 3.0 vCPU-hours."]}}